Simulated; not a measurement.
{"formula": "LaMgAl4", "space_group": "P6/mmm", "property": "optical response and colour of a metal", "method": {"name": "r²SCAN", "program": "dft", "known_error": "In our tests on 21 metals, its reflectance near 633 nm missed the measured one by 4 percentage points in the median, but by 19 to 28 in copper, TiN and AuAl₂, and in an earlier test by 38 in VN."}, "notes": ["The spectrum is that of independent particles, without local fields or spin–orbit coupling. The free electrons' damping isn't calculated, but taken as 0.1 eV. The transitions between bands are smeared by 0.1 eV, and their lifetimes, which would smooth peaks and dips, are left out.", "A reflectance is a flat surface's at normal incidence, and the colour is that of its mirror reflection in daylight. They and ε are means over polarisations. The film is free-standing and has that mean ε, and the sunlight is AM1.5G. The sphere is far smaller than the wavelength, and a value for a range is a mean over photon energy. The dip is the lowest clear local minimum from 390 to 750 nm, and its place is only rough.", "r²SCAN misplaces the f levels of La, so the transitions from or to them are unreliable.", "The lowest plasmon is taken as the first energy at which ε₁ rises through zero with an ε₂ under 2, or under 5 if that zero is sharp. The strongest peak of energy loss can lie far higher. Over 8 eV ε₁ often grazes zero, so the plasmon can be many eV wide, and another zero could have counted. Its energy hasn't been tested against measurement."], "structure": {"cell": {"a": 4.601, "c": 6.967}, "sites": [["La", "1a", 0, 0, 0], ["Mg", "1b", 0, 0, 0.5], ["Al", "4h", "1/3", "2/3", 0.2945]], "relaxed_in": "r²SCAN", "starting_structure": "a calculated one from the Open Quantum Materials Database"}, "values": {"unscreened_plasma_energy_of_free_electrons_eV": 4.49, "least_unscreened_plasma_energy_over_polarisations_eV": 2.54, "polarisation_of_plasmon_and_onset": "across c", "lowest_plasmon_eV": 13.38, "interband_onset_eV": null, "reflectance_percent": {"450 nm": 63, "550 nm": 64, "633 nm": 66, "650 nm": 67}, "permittivity_at_633_nm": {"ε1": -11, "ε2": 25}, "dip_in_reflectance": {"wavelength_nm": 510, "reflectance_percent": 61}, "interband_ε2": {"0.5 eV": 71, "0.75 eV": 66, "1 eV": 65, "1.25 eV": 41, "1.5 eV": 33, "2 eV": 24, "3 eV": 15, "5 eV": 7.0}, "plasmonic_quality_−ε1/ε2_at_633_nm": 0.44, "colour_CIELAB": {"L*": 84, "a*": 2, "b*": 1, "C*": 3}, "sunlight_absorbed_by_an_opaque_piece_percent": 31, "daylight_through_a_10_nm_film_percent": 19, "width_of_hyperbolic_range_eV": 0.0, "absorption_of_a_small_sphere_in_water_um2_per_um3": {"400 to 700 nm": 12, "700 to 1350 nm": 3.5}, "mean_interband_ε2_from_800_to_2500_nm": 55}, "ground_state": {"method": "r²SCAN", "program": "dft", "energy_above_hull_meV_per_atom": 2, "magnetic_order": "none"}, "notes_on_the_results": {"notes": ["The free electrons' plasma energy is 4.49 eV (5.2 across c and 2.5 along c). The plasmon is given for light polarised across c, where the crystal conducts best. With the transitions between bands, the lowest plasmon lies at 13.38 eV, where that polarisation's ε₁ rises through zero and ε₂, with the free electrons' part, is 0.09.", "For light polarised across c, the ε₂ of the transitions between bands is already over 1 at 0.3 eV, the lowest energy that is looked at, so no onset is given. A clear window, in which it stays under 1 just above the plasmon, is looked for only where the plasmon lies under 5 eV.", "At 633 nm, depending on the polarisation, it reflects 67% across c and 64% along c, a contrast of 4 points by the unrounded values.", "The absorption of a small sphere of it in water has no strong, clear peak between 0.5 and 5 eV, but rises to 64 μm² per μm³ by 5 eV. The sphere's plasmon needs ε₁ near −3.5 and a small ε₂.", "From 0.40 eV to 1.11 eV, ε₁ is negative for one polarisation and positive for another, and that is the widest of several such stretches. But to count as hyperbolic it has to be larger in size than ε₂ in both, and no such range is 0.05 eV wide. Within that stretch it comes nearest at 0.49 eV, where ε is −73 + 114i across c and 24 + 34i along c."]}, "run_times": {"this_property": ["r²SCAN single point with independent-particle optics (6 atoms, 700 k-points, 49 empty bands): 6.3 min on 4 vCPUs (AMD EPYC)."]}}